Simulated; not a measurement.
{"formula": "NaLiHSiB3O8", "space_group": "P2_1/c", "property": "a first look at the mean thermal expansion and, from orthorhombic up, each axis's", "method": {"name": "quasi-harmonic phonons in a learned potential, starting from the crystal as relaxed in r²SCAN", "program": "the learned potential PET-OMAD", "settings": {"potential": "PET-OMAD"}, "run_in": "PET-OMAD", "by_quantity": ["bulk modulus: PET-OMAD, Reuss's bound at 300 K, on a structure that the potential relaxed and DFT didn't", "Grüneisen parameter: PET-OMAD, quasi-harmonic to first order, on a structure that the potential relaxed and DFT didn't, at 300 K", "heat capacity: PET-OMAD, quasi-harmonic to first order, at constant pressure, on a structure that the potential relaxed and DFT didn't, at 300 K", "linear thermal expansion: PET-OMAD, quasi-harmonic to first order, on a structure that the potential relaxed and DFT didn't, at 300 K; a mean over directions", "mean linear thermal expansion: PET-OMAD, quasi-harmonic to first order, on a structure that the potential relaxed and DFT didn't; a mean over directions"], "in_general": "The potential, not DFT, relaxes the crystal, whose phonons are calculated with it pulled and pushed. Grüneisen's relation gives the expansion, at the volume of 0 K. A potential's phonons can change erratically with strain. Which axis expands most is often wrong. The potential gives the forces and stresses. Our own scripts relax the crystal and take its compliance and force constants by finite differences, phonopy interpolates those, and the scripts sum over the modes.", "caveats": ["This first-order formula was chosen here over the full quasi-harmonic one because it matched measured expansions better, and this crystal may have been among those compared."]}, "values": {"mean_linear_thermal_expansion_at_300_K_by_a_learned_potential_in_10⁻⁶/K": 12.0, "mean_linear_thermal_expansion_from_300_to_1000_K_by_a_learned_potential_in_10⁻⁶/K": 14.9, "mean_Grüneisen_parameter_at_300_K_by_a_learned_potential": 0.81, "thermal_pressure_coefficient_at_300_K_by_a_learned_potential_in_MPa/K": 1.86, "Reuss_bulk_modulus_at_300_K_by_a_learned_potential_in_GPa": "50.3 (and 54.9 at 0 K without vibrations)", "heat_capacity_at_constant_pressure_at_300_K_by_a_learned_potential_in_J/(K·mol_of_atoms)": 14.1, "thermal_expansion_along_a_at_300_K_by_a_learned_potential_in_10⁻⁶/K": null, "thermal_expansion_along_b_at_300_K_by_a_learned_potential_in_10⁻⁶/K": null, "thermal_expansion_along_c_at_300_K_by_a_learned_potential_in_10⁻⁶/K": null}, "structure": {"cell": {"a": 6.743, "b": 13.808, "c": 7.671, "beta": 124.17}, "sites": [["Na", "4e", 0.028, 0.0081, 0.2451], ["Li", "4e", 0.4587, 0.1994, 0.1296], ["H", "4e", 0.3108, 0.6146, 0.0522], ["Si", "4e", 0.0429, 0.7477, 0.706], ["B", "4e", 0.233, 0.1514, 0.6864], ["B", "4e", 0.3181, 0.6502, 0.5813], ["B", "4e", 0.464, 0.0055, 0.7155], ["O", "4e", 0.029, 0.1536, 0.7101], ["O", "4e", 0.1239, 0.6581, 0.3581], ["O", "4e", 0.1868, 0.222, 0.5235], ["O", "4e", 0.248, 0.0513, 0.6206], ["O", "4e", 0.2743, 0.7159, 0.7069], ["O", "4e", 0.3184, 0.5467, 0.644], ["O", "4e", 0.4537, 0.1734, 0.8844], ["O", "4e", 0.4679, 0.591, 0.1645]], "relaxed_in": "r²SCAN", "starting_structure": "a measured one from the Crystallography Open Database"}, "notes_on_the_results": {"notes": ["Thermal expansion, quasi-harmonic to first order, in the learned potential PET-OMAD, which learned PBEsol. The potential itself relaxed the crystal, to 9.97 Å³ per atom, and every value here is for that structure, which DFT didn't relax. The phonons are on a dense mesh, with the crystal pulled and pushed a little. This tool gives the axes only where the symmetry is clearly orthorhombic or higher. It leaves out electrons, spins, defects, melting and other changes of phase, and any anharmonicity beyond the modes' shift with strain.", "At 300 K the mean linear coefficient is 12.0 × 10⁻⁶/K. The mean coefficient is 5.7 at 100 K, 9.6 at 200 K, 13.5 at 400 K, 14.4 at 500 K, 15.5 at 700 K and 16.1 at 1000 K, and averages 14.9 from 300 to 1000 K. The modes and the stiffness are kept as at 0 K, so a real crystal's coefficient usually rises further when hot.", "At 300 K the coefficient is the mean Grüneisen parameter, 0.81, times the heat capacity, 2.29 J/(K cm³), over three times the bulk modulus, 51.8 GPa by Reuss's bound, all at the volume that zero-point motion gives at 0 K. The first two multiply to the thermal pressure coefficient, by which the pressure rises at fixed volume: 1.86 MPa/K.", "The lowest third of the modes, at 204 cm⁻¹ on average and with 62% of their kinetic energy on O, have a Grüneisen parameter of 1.02, and add 8.2 × 10⁻⁶/K to the mean coefficient. For the middle third (548 cm⁻¹, 58% on O) those are 0.63 and 3.2, and for the highest (1186 cm⁻¹, 40% on O) 0.36 and 0.6.", "Zero-point motion changes the static crystal's volume by +1.33%, and warming to 300 K by a further +0.64%. That takes the bulk modulus from the static crystal's 54.9 GPa to 50.3. The heat capacity at 300 K is 13.9 J/(K·mol of atoms) at constant volume, and 14.1 at constant pressure."]}, "run_times": {"this_calculation": ["The learned potential PET-OMAD, relaxation (60 atoms): 34 s on 4 vCPUs (AMD EPYC).", "The learned potential PET-OMAD, relaxation, and quasi-harmonic phonons in supercells (60-atom unit cell): 4.5 min on 16 vCPUs (Intel Xeon).", "Together these used 75 vCPU-minutes."]}}